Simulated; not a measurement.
{"formula": "Ba2La2O5", "space_group": "Pnma", "property": "orbital make-up of the electronic states", "method": {"name": "r²SCAN, with Löwdin's projections of the states", "program": "our DFT code", "known_error": "In our tests on 61 crystals, our DFT code and VASP agreed within 0.05 eV on a centre and 1 point on a share nine times in ten, but another choice of orbitals often changes a share by 10 to 60% of itself, and typically moves a centre by 0.1 eV, or by 0.3 for an early metal's d and 0.7 for a metal's p."}, "notes": ["Our DFT code projects the states on free atoms' orbitals, made orthogonal by Löwdin's method, and our own script averages over energy, so counts and shares are approximate.", "A shell's centre is the mean energy of the middle 80% of its filled states, over all its element's atoms, and its marks are the means around their 10% and 90% points. Its count includes its share of the bonds, so a formally empty shell has one too.", "What a shell has below the lowest energy that is counted, as in the 2s bands of N, O and F, is left out, so its count can be short.", "Energies are from the valence-band top, and states are counted down to −12 eV, or −17 for Ba 5p. A shell may have gaps between its marks, so its centre is a mean and needn't be a level. Weight in a distant band can pull a mark far out, and the centre too.", "The shares of the highest filled and the lowest empty state are means over any states that are degenerate with them. Those within 0.3 eV can differ, since a flatter band nearby can outweigh that state.", "The empty d shell of Ba is projected on for the shares, and not for the counts.", "The d shells of Ba and La are wide enough to take in part of the neighbours' states, so their weight in the filled states can be too high.", "The f shell of La is empty in the free atom, so its count is mixed in from other states, and its weight in the filled states depends much on the projection.", "r²SCAN puts the empty f levels of La too low, so their share of the lowest empty states can be too high.", "These states are calculated without spin–orbit coupling, which would split Ba 5p.", "The remaining notes are on the crystal's structure and ground state.", "The gap in r²SCAN is typically 20 to 30% too narrow, by our tests."], "caution": "Some of these results are doubtful; see the notes after them.", "structure": {"cell": {"a": 6.579, "b": 17.229, "c": 6.58}, "sites": [["Ba", "8d", 0.0437, 0.1115, 0.4847], ["La", "4a", 0, 0, 0], ["La", "4c", 0.0596, 0.25, 0.9545], ["O", "4c", 0.4094, 0.25, 0.8643], ["O", "8d", 0.0501, 0.6396, 0.8991], ["O", "8d", 0.2044, 0.5255, 0.2956]], "relaxed_in": "r²SCAN", "starting_structure": "a calculated one from the Alexandria database"}, "values": {"filled_shells": {"Ba 5p": {"electrons_per_atom": 5.9, "centre_eV": -11.14, "lower_mark_eV": -11.4, "upper_mark_eV": -10.5}, "La 5d": {"electrons_per_atom": 1.4, "centre_eV": -1.96, "lower_mark_eV": -3.6, "upper_mark_eV": -1.1}, "La 4f": {"electrons_per_atom": 0.2, "centre_eV": -1.26, "lower_mark_eV": -2.2, "upper_mark_eV": -0.3}, "O 2p": {"electrons_per_atom": 5.0, "centre_eV": -1.44, "lower_mark_eV": -2.3, "upper_mark_eV": -0.6}}, "shares_within_0.3_eV_of_the_valence_band_top_percent": {"O 2p": 84, "La 4f": 5, "Ba 5d": 2, "La 5d": 1, "the rest": 8}, "shares_within_0.3_eV_of_the_conduction_band_bottom_percent": {"La 4f": 13, "La 5d": 7, "Ba 5d": 6, "O 2p": 4, "the rest": 71}, "shares_of_the_highest_filled_state_percent": {"O 2p": 85, "La 4f": 6, "Ba 5d": 1, "the rest": 8}, "shares_of_the_lowest_empty_state_percent": {"La 4f": 10, "La 5d": 6, "Ba 5d": 4, "O 2p": 2, "the rest": 78}}, "ground_state": {"method": "r²SCAN", "program": "our DFT code", "energy_above_hull_meV_per_atom": 70, "magnetic_order": "none"}, "notes_on_the_results": {"notes": ["The highest energy at which Ba 5p holds most of the states is −10.65 eV, and the next band begins 8.00 eV above that.", "The rest of the states lies in shells that aren't named, such as most elements' outer s, or in no orbital, as between the atoms. At the conduction-band bottom it is so large that the named shells are a poor description. Most metals' empty p shells aren't projected on, so their neighbours' counts and shares take in part of that weight.", "The remaining notes are on the crystal's structure and ground state.", "Another structure of this formula, one built by analogy in space group Pbam, lies 12 meV per atom below the crystal."]}, "run_times": {"this_property": ["Our DFT code, r²SCAN single point with density of states, 2 runs (36 atoms, 48 k-points, 324-point k-mesh for the density of states): 1.9 min each on 16 vCPUs (AMD EPYC).", "Of these, the runs added for the analysis of the shells (methods run: r²SCAN) used 30 vCPU-minutes.", "Of these, the runs added for the analysis of the band edges (methods run: r²SCAN) used 31 vCPU-minutes.", "A calculation may also rest on runs that weren't added for it."]}}